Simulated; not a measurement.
{"material": "amorphous Ge₃₂As₁₃Se₅₅", "family": "infrared chalcogenide glasses", "design": {"base": "Se", "second": "Ge", "second_percent": 32, "third": "As", "third_percent": 13, "fourth": null, "fourth_percent": 0}, "nominal_atomic_percent": {"As": 13.0, "Ge": 32.0, "Se": 55.0}, "method": "One cell of this glass, which learned potentials quenched from the melt and DFT then relaxed. One cell's values scatter about the glass's. The melts were cooled under a load, which was chosen to bring six trial glasses near their measured densities. So fast a quench leaves more disorder than a real glass has, and the composition may really crystallise or unmix. VASP then calculated the cells in r²SCAN+rVV10 at one k-point, without spin. A cell counts as relaxed if no force is over 0.15 eV/Å. A learned potential proposes how the ions follow a strain or a field, and directions in which it slides are pinned. That can leave one cell's modulus a fifth too high. The moduli are Voigt's averages, an upper bound. Neighbours are counted within 0.4 Å of the sum of their covalent radii but not across four-membered rings, and their means are over the atoms. The mean bond length averages each kind of bond's median. The formation energy is from the elements' crystals and molecules, whose runs had their own cutoff and k-meshes, with no correction. The electrons' responses are plain r²SCAN's. The spectrum is of independent electrons on a finer mesh, with the empty bands raised by HSE06's shift. Tauc's line is fitted where α is 100,000 to 400,000 per cm. The index is at 1550 nm, from that spectrum alone. The index leaves out the defects' absorption, below the Tauc gap or under 0.25 eV in r²SCAN. A nearly gapless cell's index can be a fifth from the others'.", "check_against_measurements": {"summary": "Against measurements on chalcogenide films and glasses, this method's mean error, and its root-mean-square error in a change, were: density 3% low and 4% (32 cases, and 1 with no value); Young's modulus 14% low and 20% (32 cases); index 7% high and 11% (18 cases); dielectric constant κ 4% high and 24% (8 cases, and 2 with no value); Tauc gap 22% low and 29% (27 cases). Over amorphous materials of all sorts, they were 1% high and 2% for 50 bond lengths, and 1% high and 13% for 53 coordination numbers. Between like materials the Tauc gap did no better than predicting no change. There were too few cases to judge dielectric constant κ. No formation energy or thermal conductivity was compared.", "properties": {"density": {"bar": "met", "least_change_taken_as_resolved": "10%"}, "Young's modulus": {"bar": "missed, with an error in a change of 20%, against a bar of 13% and 44% for predicting no change", "least_change_taken_as_resolved": "22%"}, "refractive index": {"bar": "missed, with an error in a change of 11%, against a bar of 3.5% and 22% for predicting no change", "least_change_taken_as_resolved": "13%"}, "mean bond length": {"bar": "missed, with an error in a change of 2.7% among films, against a bar of 2% and 22% for predicting no change", "least_change_taken_as_resolved": "4%"}, "mean coordination number": {"bar": "missed, with an error in a change of 13% (15% among films), against a bar of 10% and 69% for predicting no change", "least_change_taken_as_resolved": "17%"}}, "failed": {"Tauc gap, between like materials": "an error in a change of 29%, against a bar of 9% and 24% for predicting no change"}}, "atoms_in_the_cell": {"As": 12, "Ge": 31, "Se": 53}, "density_g_per_cm3": 4.363, "youngs_modulus_gpa": 17.937, "mean_coordination": 2.771, "mean_bond_length_angstrom": 2.414, "formation_energy_ev_per_atom": -0.131, "static_dielectric_constant": 11.03, "refractive_index": 2.808, "tauc_gap_ev": 1.39, "bulk_modulus_gpa": 14.291, "shear_modulus_gpa": 6.948, "electronic_dielectric_constant": 7.383, "hse06_gap_between_levels_at_gamma_ev": 1.499, "failures": [], "structure_from_the_learned_potential": {"cubic_cell_side_angstrom": 13.975, "positions_angstrom": {"As": [[11.68, 11.126, 11.108], [8.386, 0.209, 2.302], [12.028, 0.45, 12.583], [9.025, 5.702, 1.064], [3.101, 4.418, 8.69], [11.053, 1.643, 8.817], [11.708, 10.59, 8.709], [0.253, 11.793, 3.577], [10.735, 2.334, 1.136], [4.557, 1.474, 7.017], [0.347, 0.204, 2.83], [2.866, 8.663, 3.212]], "Ge": [[5.168, 13.092, 7.192], [10.969, 5.49, 6.706], [5.5, 4.57, 8.109], [9.126, 8.57, 3.413], [2.208, 8.364, 10.452], [4.34, 2.824, 1.526], [11.126, 3.262, 4.642], [3.722, 13.392, 1.249], [5.47, 7.568, 10.398], [7.388, 7.073, 2.363], [0.826, 2.584, 13.088], [10.962, 0.081, 2.311], [13.957, 6.066, 13.103], [7.993, 8.201, 12.837], [3.548, 1.967, 9.205], [4.054, 10.832, 8.966], [12.28, 13.969, 5.803], [10.315, 7.784, 1.378], [2.532, 5.405, 0.037], [5.392, 5.484, 2.656], [6.816, 8.005, 7.101], [7.407, 11.015, 5.139], [8.529, 13.699, 13.873], [10.226, 0.465, 10.91], [13.081, 8.058, 9.798], [2.558, 1.052, 12.036], [9.272, 8.234, 5.909], [3.265, 6.531, 5.912], [12.134, 4.783, 10.062], [13.895, 8.861, 2.1], [6.605, 10.824, 1.238]], "Se": [[9.311, 4.737, 5.14], [3.187, 11.765, 6.956], [10.768, 8.492, 9.647], [4.66, 11.463, 2.368], [0.004, 9.744, 8.439], [13.817, 6.003, 8.931], [2.462, 4.262, 6.393], [4.738, 1.818, 11.265], [12.827, 10.93, 1.803], [8.381, 1.382, 12.153], [3.132, 6.187, 3.308], [8.241, 5.881, 12.776], [2.017, 8.915, 0.98], [2.832, 10.741, 10.914], [6.084, 12.042, 9.119], [6.635, 2.51, 7.667], [9.927, 9.318, 13.559], [3.877, 7.388, 12.091], [9.575, 12.187, 10.471], [12.443, 11.711, 5.188], [1.81, 0.486, 9.8], [12.723, 3.986, 6.22], [5.209, 4.705, 0.326], [6.621, 13.213, 5.289], [7.182, 9.187, 10.872], [0.061, 8.375, 12.011], [11.613, 7.678, 6.118], [10.788, 12.798, 13.884], [13.327, 12.889, 11.32], [1.965, 3.169, 1.347], [10.263, 1.078, 5.092], [5.787, 5.9, 6.071], [1.737, 4.484, 11.783], [0.209, 1.162, 5.02], [0.731, 8.398, 4.316], [12.17, 3.594, 2.566], [5.249, 3.313, 3.671], [6.772, 5.666, 9.784], [12.55, 7.007, 1.506], [5.359, 0.964, 0.518], [7.015, 11.937, 13.179], [11.757, 5.383, 12.295], [8.551, 2.594, 2.135], [8.495, 10.892, 2.833], [5.868, 9.254, 5.131], [10.071, 5.07, 8.893], [12.96, 2.577, 9.934], [6.223, 8.459, 0.636], [4.414, 8.449, 8.422], [2.342, 12.935, 13.405], [12.368, 13.728, 8.145], [2.786, 0.168, 3.295], [9.267, 10.626, 6.496]]}}, "structure_relaxed_by_dft": {"cubic_cell_side_angstrom": 14.081, "positions_angstrom": {"As": [[11.889, 11.239, 11.2], [8.422, 0.349, 2.261], [12.154, 0.523, 12.649], [8.911, 5.937, 1.12], [3.243, 4.425, 8.891], [11.055, 1.676, 8.897], [11.953, 10.617, 8.817], [14.001, 11.938, 3.64], [10.637, 2.643, 0.962], [4.615, 1.456, 7.138], [0.065, 0.163, 2.703], [3.037, 8.436, 3.293]], "Ge": [[5.297, 13.201, 7.315], [11.08, 5.67, 6.72], [5.607, 4.597, 8.212], [9.005, 8.69, 3.272], [2.453, 8.419, 10.554], [4.288, 2.696, 1.671], [11.1, 3.413, 4.639], [3.587, 13.387, 1.228], [5.698, 7.623, 10.376], [7.095, 7.309, 2.324], [0.873, 2.556, 13.181], [10.993, 0.397, 2.149], [0.115, 5.963, 13.224], [8.121, 8.394, 12.862], [3.634, 1.959, 9.345], [4.279, 10.89, 9.126], [12.043, 0.075, 5.71], [10.394, 7.907, 1.398], [2.682, 5.305, 0.233], [5.646, 5.072, 3.242], [7.017, 8.059, 7.072], [7.402, 11.116, 5.165], [8.585, 13.892, 13.944], [10.332, 0.441, 10.985], [13.388, 8.07, 10.009], [2.612, 1.024, 12.184], [9.324, 8.351, 5.73], [3.21, 6.443, 6.022], [12.283, 4.849, 10.081], [0.038, 8.816, 2.125], [6.677, 11.049, 1.199]], "Se": [[9.364, 4.988, 5.164], [3.314, 11.872, 7.176], [11.072, 8.569, 9.857], [4.687, 11.545, 2.337], [0.172, 9.78, 8.63], [14.011, 6.036, 8.968], [2.559, 4.142, 6.598], [4.813, 1.702, 11.393], [13.079, 10.882, 1.669], [8.477, 1.415, 12.174], [3.21, 5.968, 3.495], [8.297, 6.051, 12.919], [2.179, 8.739, 1.059], [3.16, 10.766, 11.137], [6.304, 12.132, 9.186], [6.7, 2.517, 7.739], [10.072, 9.44, 13.665], [4.124, 7.233, 12.036], [9.733, 12.233, 10.626], [11.91, 11.95, 4.865], [1.786, 0.609, 9.928], [12.789, 4.122, 6.154], [5.236, 4.616, 0.632], [6.594, 13.309, 5.299], [7.407, 9.264, 10.783], [0.368, 8.312, 12.192], [11.661, 7.898, 6.181], [10.895, 13.011, 14.058], [13.433, 13.115, 11.322], [1.914, 3.083, 1.402], [10.079, 1.311, 5.186], [5.782, 5.923, 6.163], [1.856, 4.489, 11.951], [14.021, 1.126, 4.911], [0.842, 8.547, 4.356], [12.085, 3.747, 2.534], [4.864, 2.724, 3.902], [7.015, 5.738, 9.74], [12.656, 7.058, 1.55], [5.219, 0.867, 0.507], [7.122, 12.118, 13.238], [11.941, 5.549, 12.286], [8.449, 2.738, 2.02], [8.535, 11.079, 2.862], [5.896, 9.337, 5.183], [10.229, 5.206, 8.92], [12.986, 2.583, 10.014], [6.308, 8.78, 0.43], [4.587, 8.544, 8.444], [2.192, 12.997, 13.477], [12.278, 13.87, 8.055], [2.503, 13.953, 3.248], [9.191, 10.679, 6.594]]}}, "run_times": ["melt and quench on a learned NEP in LAMMPS, and an anneal on PET-MAD-S 1.6, 6 runs (96 to 102 atoms): 1,126 to 1,369 s each on 4 vCPUs (AMD EPYC).", "r²SCAN+rVV10 relaxation in VASP, 6 runs (96 to 102 atoms): 844 to 1,721 s each on 16 vCPUs (AMD EPYC, Intel Xeon).", "r²SCAN response to a field in VASP, 4 runs (96 to 102 atoms): 1,844 to 3,014 s each on 16 vCPUs (AMD EPYC, Intel Xeon).", "r²SCAN+rVV10 force constants in VASP, 4 runs (96 to 102 atoms): 471 to 736 s each on 16 vCPUs (AMD EPYC, Intel Xeon).", "r²SCAN+rVV10 elastic constants in VASP, 6 runs (96 to 102 atoms): 709 to 1,121 s each on 16 vCPUs (AMD EPYC, Intel Xeon).", "HSE06 levels in VASP, 4 runs (96 to 102 atoms): 164 to 287 s each on 16 vCPUs (AMD EPYC, Intel Xeon).", "r²SCAN optical spectrum in VASP, 4 runs (96 to 102 atoms): 317 to 739 s each on 16 vCPUs (AMD EPYC, Intel Xeon)."]}